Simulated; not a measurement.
{"formula": "La4Pd12Cu", "space_group": "Im-3m", "property": "electric field gradients and quadrupole couplings", "method": {"name": "r²SCAN", "program": "our DFT code", "known_error": "In our tests on 74 crystals, 83 quadrupole couplings of various elements lay typically 10% from the measured ones, and within 25% four times in five, though small ones can be far off."}, "notes": ["The gradients are for atoms at rest. Vzz is the tensor's principal value of largest size. A coupling is the size of eQVzz/h, for the isotope's tabulated quadrupole moment Q (Stone, IAEA, INDC(NDS)-0833, 2021). A site's number counts its element's sites in the structure's order."], "caution": "Some of these results are doubtful; see the notes after them.", "values": {"sites": {"La": {"Vzz_1e21_V_per_m2": -1.92, "asymmetry": 0.0, "Vzz_axis": "along ⟨111⟩", "isotope": "139La", "quadrupole_coupling_size_MHz": 9.56, "highest_NQR_line_MHz": 2.05}, "Pd1": {"Vzz_1e21_V_per_m2": -11.6, "asymmetry": 0.0, "isotope": "105Pd", "quadrupole_coupling_size_MHz": 186, "highest_NQR_line_MHz": 55.7}, "Pd2": {"Vzz_1e21_V_per_m2": -9.6, "asymmetry": 0.0, "isotope": "105Pd", "quadrupole_coupling_size_MHz": 153, "highest_NQR_line_MHz": 46.0}, "Cu": {"Vzz_1e21_V_per_m2": 0.0}}}, "structure": {"cell": {"a": 8.569}, "sites": [["La", "8c", 0.25, 0.25, 0.25], ["Pd", "12d", 0.25, 0, 0.5], ["Pd", "12e", 0.2887, 0, 0], ["Cu", "2a", 0, 0, 0]], "relaxed_in": "r²SCAN", "starting_structure": "a guess, made by putting other elements into another crystal's structure, and relaxing or resizing it with learned potentials"}, "ground_state": {"method": "r²SCAN", "program": "our DFT code", "energy_above_hull_meV_per_atom": 0, "magnetic_order": "none"}, "notes_on_the_results": {"notes": ["At La, a coarser mesh of k-points changes the gradient by 11%.", "Among the atoms of La, Vzz lies along 4 different directions.", "The gradient at Pd1 and Pd2 is what is left of large parts that cancel. In our repeats of gradients over 0.3 × 10²¹ V/m² that passed our other checks, our DFT code's and VASP's sizes differed by over a quarter at 3 of 36 sites of Pd and 12 of 55 of Pt.", "At Pd1 and Pd2, a coarser mesh of k-points may change the gradient by up to a quarter, or by 0.04 × 10²¹ V/m² where it is small."]}, "run_times": {"this_property": ["Our DFT code, r²SCAN single point with electric field gradients (17 atoms, 9×9×9 k-mesh): 12 s on 16 vCPUs (AMD EPYC).", "Our DFT code, r²SCAN single point with electric field gradients (17 atoms, 7×7×7 k-mesh): 22 s on 4 vCPUs (AMD EPYC).", "Together these used 4.7 vCPU-minutes."]}}